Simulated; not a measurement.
{"formula": "MoCrAs4", "space_group": "Cm", "property": "relaxed structure and formation energy", "method": {"name": "r²SCAN", "program": "dft", "known_error": "On magnetic metals in our tests, it missed measured formation enthalpies by 0.08 eV per atom and volumes by 2% on average. Its competing phases and elements may have used any of our builds. Put on one zero, their energies agreed within 0.13 meV per atom in nine of ten, but about one magnetic run in fifty ended in another state."}, "notes": ["A learned potential took the relaxation's first steps, and DFT finished it. No distortion of lower symmetry was looked for, except any that an order of spins or orbitals brings, so the crystal may be unstable against one.", "The hull is built from a list of measured and predicted phases of these elements, in the same method. Most of those were relaxed by a learned potential and then loosely by DFT, which in a few left the potential's cell as it was.", "In our tests the cohesive energies of 22 transition metals missed by 0.4 eV per atom on average, and a compound carries its elements' errors in proportion.", "The states at the Fermi level are averaged over about 0.1 eV.", "A label such as As1 counts that element's sites, in the structure's order.", "Our list of phases has no other structure of this formula, so none was compared.", "r²SCAN puts the magnetic metals Cr, Fe and Co too low in energy beside many of their compounds, so one that has been made can seem unstable, most of all where that element is among its competing phases. In our tests, the formation energies of CoSb, Co₂P, Zr₂Co, HfCo₂, FeGe, FeSi and Cr₃Si lay about 0.1 to 0.2 eV per atom above measured ones, but those of Pt's alloys with Cr or Fe (CrPt₃, FePt, FePt₃ and Fe₃Pt) lay about as far below.", "r²SCAN can give a metal moments that are too large, or that the real one lacks, and can choose the wrong order."], "structure": {"cell": {"a": 9.057, "b": 3.401, "c": 7.575, "beta": 120.39}, "sites": [["Mo", "2a", 0, 0, 0], ["Cr", "2a", 0.3168, 0, 0.4031], ["As", "2a", 0.298, 0, 0.7254], ["As", "2a", 0.5603, 0, 0.297], ["As", "2a", 0.7526, 0, 0.0982], ["As", "2a", 1.0057, 0, 0.6593]], "relaxed_in": "r²SCAN", "before_relaxation": {"source": "a calculated one from the Open Quantum Materials Database", "space_group": "Cm", "cell": {"a": 9.042, "b": 3.278, "c": 7.591, "beta": 119.61}, "sites": [["Mo", "2a", 0, 0, 0], ["Cr", "2a", 0.3064, 0, 0.4014], ["As", "2a", 0.2957, 0, 0.7233], ["As", "2a", 0.5598, 0, 0.3119], ["As", "2a", 0.7538, 0, 0.0993], ["As", "2a", 0.9995, 0, 0.6547]]}}, "values": {"formation_energy_eV_per_atom": -0.197, "energy_above_hull_meV_per_atom": 74, "cohesive_energy_eV_per_atom": 3.63, "band_gap_eV": 0.0, "states_at_fermi_level_per_eV_per_atom": 0.19, "unenhanced_sommerfeld_coefficient_mJ_per_K2_per_mol_of_atoms": 0.44, "density_g_per_cm3": 7.39, "volume_Å3_per_atom": 16.77, "magnetic_order": "antiferromagnetic", "kind_of_order_is_decided_in_this_method": true, "net_moment_μB_per_formula_unit": 0.0, "dimensions_of_bonding": 3, "is_polar": true, "nearest_neighbours_Å": {"As–As": 2.43, "Cr–As": 2.5, "Mo–As": 2.59}, "neighbours": {"Mo": "8 As at 2.59 to 2.69 Å and 1 Cr at 2.95 Å", "Cr": "8 As at 2.50 to 2.70 Å and 1 Mo at 2.95 Å", "As1": "3 As (1 at 2.43 and 2 at 2.76 Å), 1 Cr at 2.53 Å and 2 Mo at 2.59 Å", "As2": "2 Mo at 2.65 Å, 3 Cr (2 at 2.65 and 1 at 2.70 Å) and 3 As (1 at 2.82 and 2 at 2.95 Å)", "As3": "3 Mo (2 at 2.64 and 1 at 2.69 Å), 2 Cr at 2.68 Å and 3 As (1 at 2.82 and 2 at 2.95 Å)", "As4": "3 As (1 at 2.43 and 2 at 2.76 Å), 2 Cr at 2.50 Å and 1 Mo at 2.61 Å"}, "shortest_distances_of_other_pairs_Å": {"Mo–Mo": 3.4, "Cr–Cr": 3.4}, "lowest_mixture_of_other_formulas": [{"formula": "CrAs2", "space_group": "Pnnm", "share_of_atoms": 0.5, "formation_energy_eV_per_atom": -0.276, "structure_is_by_analogy": true}, {"formula": "MoAs2", "space_group": "C2/m", "share_of_atoms": 0.5, "formation_energy_eV_per_atom": -0.267, "structure_is_from": "the Materials Project"}], "energy_above_that_mixture_meV_per_atom": 74}, "notes_on_the_results": {"notes": ["Through its 8 As, Mo shares faces with 2 Mo and 1 Cr, edges with 6 Cr, and corners with 4 Mo. Through its 8 As, Cr shares faces with 1 Mo and 2 Cr, edges with 6 Mo, and corners with 4 Cr.", "The formation energy is relative to bcc Mo, antiferromagnetic bcc Cr and black As (not its usual form).", "It has no gap, as the valence and conduction bands overlap, by at least 0.21 eV."]}, "run_times": {"relaxation_and_ground_state": ["The learned potential PET-OMat, first guess at the structure, which DFT may not use (6 atoms): 10 s on 4 vCPUs (AMD EPYC).", "r²SCAN single point, 7 runs (6 atoms): from 14 s (108 k-points, spin-polarised) to 28 s (480 k-points, spin-polarised, light settings) on 4 vCPUs, summing to 2.6 min.", "r²SCAN single point, 10 runs (spin-polarised): from 13 s (12 atoms, 192 k-points, light settings) to 66 s (24 atoms, 120 k-points, light settings) on 16 vCPUs, summing to 5.1 min.", "r²SCAN relaxation, 2 runs (spin-polarised): 24 s (6 atoms, 400 k-points, 7 steps) and 24 s (12 atoms, 200 k-points, 6 steps) on 16 vCPUs (AMD EPYC).", "r²SCAN single point with band energies, 3 runs (12 atoms, 462 k-points, spin-polarised): from 25 s (bands at 39 k-points) to 53 s (bands at 324 k-points) on 16 vCPUs (AMD EPYC), summing to 1.8 min.", "Together these used 2.2 vCPU-hours."]}}